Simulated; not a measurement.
{"formula": "Ti3Sn", "space_group": "Cmcm", "property": "surface energy and work function", "of": {"face": "(1 1 0)", "termination": "TiSn, with Ti at 0.72 Å beneath it as cut"}, "method": {"name": "r²SCAN on a slab", "program": "dft", "known_error": "In our r²SCAN tests on four faces of Fe and Ni, work functions were 0.25 to 1.0 eV too low, and Fe's mean surface energy matched measurement; other magnets' are untested."}, "notes": ["The surface stress is rough: in our test on one face of a metal, it went from 0.8 to 1.9 N/m with the mesh and the thickness.", "The moments are sizes, for each element's outermost atoms, however deep those lie. Each is within a sphere whose radius is about 0.4 of its atom's shortest bond, so a change in that bond at the face changes the value by that alone.", "The cut breaks 28.2 Ti–Sn (2.88 to 2.98 Å) and 14.1 Ti–Ti (2.96 to 3.02 Å) bonds per nm², for the two new faces together.", "The slab is bare and stoichiometric. A learned potential (PET-OMat) chose its cut and starting positions, from which r²SCAN relaxed it. A reconstruction may have been missed, and no other thickness was tried.", "The values leave out spin–orbit coupling.", "The remaining notes are on the crystal's structure and ground state.", "r²SCAN can give a metal moments that are too large, or that the real one lacks, and can choose the wrong order."], "caution": "Some of these results are doubtful; see the notes after them.", "structure": {"cell": {"a": 5.736, "b": 10.628, "c": 4.739}, "sites": [["Ti", "4c", 0, 0.1826, 0.25], ["Ti", "8g", 0.2365, 0.9283, 0.25], ["Sn", "4c", 0, 0.6667, 0.25]], "relaxed_in": "r²SCAN", "starting_structure": "a calculated one from the Materials Project", "slab": {"atoms": 16, "thickness_A": 10.2, "surface_cell": {"a": 4.74, "b": 5.99, "gamma": 90.0}}}, "values": {"surface_energy_J_per_m2": 1.5, "work_function_eV": 4.41, "tensile_surface_stress_averaged_over_directions_N_per_m": -0.2, "outer_atoms_move_out_from_slab_middle_A": {"Sn": 0.05, "Ti": -0.38}, "moment_within_spheres_of_topmost_atoms_μB": {"Ti": 1.33}, "their_moment_within_spheres_in_the_crystal_μB": {"Ti": 0.36}}, "ground_state": {"method": "r²SCAN", "program": "dft", "energy_above_hull_meV_per_atom": 5, "magnetic_order": "antiferromagnetic"}, "notes_on_the_results": {"notes": ["The slab was started in the crystal's magnetic order, and no other was tried, but the spins of some Ti atoms near a face turned over.", "The remaining notes are on the crystal's structure and ground state.", "The crystal lies 5 meV per atom above another structure of this formula, one built by analogy in space group Pm-3n.", "In its magnetic order, a distortion strains the crystal by up to 0.9% and shifts atoms by up to 0.08 Å, which is averaged out in the structure that is given."]}, "run_times": {"this_property": ["The learned potential PET-OMat, first guess at the structure, which DFT may not use (16 atoms): 8 s on 4 vCPUs (AMD EPYC).", "The learned potential PET-OMat, screening and relaxations of candidate slabs, 3 runs (at most 96 atoms): from 27 s (1 face) to 1.9 min (12 faces) on 16 vCPUs (Intel Xeon), summing to 2.9 min.", "r²SCAN relaxation in a fixed cell, with its SCF unconverged, 2 runs (spin-polarised, cell with vacuum): 8.9 min (16 atoms, 56 k-points) and 10 min (32 atoms, 32 k-points) on 16 vCPUs.", "r²SCAN relaxation in a fixed cell (32 atoms, 32 k-points, spin-polarised, cell with vacuum, 15 steps): 2.0 h on 32 vCPUs (AMD EPYC).", "r²SCAN relaxation in a fixed cell, 2 runs (spin-polarised, cell with vacuum): 38 min (16 atoms, 56 k-points, 5 steps) and 49 min (48 atoms, 28 k-points, 6 steps) on 16 vCPUs.", "r²SCAN single point, 6 runs (spin-polarised): from 3.3 min (32 atoms, 60 k-points, cell with vacuum) to 3.6 h (48 atoms, 60 k-points, cell with vacuum) on 16 vCPUs, summing to 4.0 h.", "Together these used 157 vCPU-hours.", "These runs were for 3 cuts of its faces together."]}}